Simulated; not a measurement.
{"formula": "HfZr2Ni2Pd2As4", "space_group": "Pm", "property": "orbital make-up of the electronic states", "method": {"name": "r²SCAN, with Löwdin's projections of the states", "program": "our DFT code", "known_error": "In our tests on 61 crystals, our DFT code and VASP agreed within 0.05 eV on a centre and 1 point on a share nine times in ten, but another choice of orbitals often changes a share by 10 to 60% of itself, and typically moves a centre by 0.1 eV, or by 0.3 for an early metal's d and 0.7 for a metal's p."}, "notes": ["Our DFT code projects the states on free atoms' orbitals, made orthogonal by Löwdin's method, and our own script averages over energy, so counts and shares are approximate.", "A shell's centre is the mean energy of the middle 80% of its filled states, over all its element's atoms, and its marks are the means around their 10% and 90% points. Its count includes its share of the bonds, so a formally empty shell has one too.", "Energies are from the Fermi level, and states are counted down to −12 eV, or −17 for Hf 5d, Zr 4d, As 4s and As 4p. A shell may have gaps between its marks, so its centre is a mean and needn't be a level. Weight in a distant band can pull a mark far out, and the centre too.", "Densities of states are of both spins, and are converged to about 5%, except beside narrow peaks and in dips. Those at the Fermi level are averaged over about 0.1 eV, so beside a steep edge they take in its tail.", "The rest of the states lies in shells that aren't named, such as most elements' outer s, or in no orbital, as between the atoms. Most metals' empty p shells aren't projected on, so their neighbours' counts and shares take in part of that weight.", "These states are calculated without spin–orbit coupling, which would split Hf 5d."], "values": {"filled_shells": {"Hf 5d": {"electrons_per_atom": 3.1, "centre_eV": -3.32, "lower_mark_eV": null, "upper_mark_eV": -0.8}, "Zr 4d": {"electrons_per_atom": 3.1, "centre_eV": -3.07, "lower_mark_eV": -7.8, "upper_mark_eV": -0.8}, "Ni 3d": {"electrons_per_atom": 8.9, "centre_eV": -2.38, "lower_mark_eV": -4.2, "upper_mark_eV": -1.1}, "Pd 4d": {"electrons_per_atom": 9.2, "centre_eV": -3.71, "lower_mark_eV": -5.5, "upper_mark_eV": -1.8}, "As 4s": {"electrons_per_atom": 1.5, "centre_eV": -12.2, "lower_mark_eV": -13.0, "upper_mark_eV": -8.0}, "As 4p": {"electrons_per_atom": 3.8, "centre_eV": -4.32, "lower_mark_eV": -6.4, "upper_mark_eV": -1.4}}, "states_at_the_fermi_level_per_eV_per_atom": 0.13, "mean_states_per_eV_per_atom_in_ranges_from_the_fermi_level": {"−1.5 to 0 eV": 0.52, "−0.3 to 0 eV": 0.16, "0 to 0.3 eV": 0.32, "0 to 1.5 eV": 0.51}, "shares_at_the_fermi_level_percent": {"Zr 4d": 30, "Ni 3d": 23, "As 4p": 18, "Hf 5d": 14, "Pd 4d": 9, "As 4s": 1, "the rest": 5}, "states_at_the_fermi_level_per_eV_per_atom_of_its_element": {"Hf 5d": 0.19, "Zr 4d": 0.21, "Ni 3d": 0.16, "Pd 4d": 0.059, "As 4s": 0.004, "As 4p": 0.062}}, "structure": {"cell": {"a": 6.591, "b": 3.864, "c": 7.39, "beta": 91.17}, "sites": [["Hf", "1a", 0, 0, 0], ["Zr", "1a", 0.4879, 0, 0.8677], ["Zr", "1b", 0.9325, 0.5, 0.3865], ["Ni", "1a", 0.0836, 0, 0.6391], ["Ni", "1b", 0.8426, 0.5, 0.7511], ["Pd", "1a", 0.6057, 0, 0.2584], ["Pd", "1b", 0.304, 0.5, 0.1298], ["As", "1a", 0.2156, 0, 0.336], ["As", "1a", 0.7143, 0, 0.583], ["As", "1b", 0.2087, 0.5, 0.7846], ["As", "1b", 0.7158, 0.5, 0.0533]], "relaxed_in": "r²SCAN", "starting_structure": "a calculated one from the Open Quantum Materials Database"}, "ground_state": {"method": "r²SCAN", "program": "our DFT code", "energy_above_hull_meV_per_atom": 13, "magnetic_order": "none"}, "notes_on_the_results": {"notes": ["Part of Hf 5d lies far down, among the s bands, which pull its lower mark down to −8.5 eV, so that isn't given as a value.", "Within 1.5 eV of the Fermi level the density of states, per eV and atom and averaged over about 0.1 eV, is highest (1.10) at −0.80 eV. It stays above half of that from −1.13 to −0.63 eV. Within 1.5 eV of the Fermi level it is lowest (0.12) at −0.05 eV."]}, "run_times": {"this_property": ["Our DFT code, r²SCAN single point with density of states (11 atoms, 270 k-points, 1,530-point k-mesh for the density of states): 1.9 min on 16 vCPUs (AMD EPYC)."]}}